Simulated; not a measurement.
{"formula": "Mg3Nb2O8", "space_group": "C2/m", "property": "effective masses", "method": {"name": "r²SCAN without spin–orbit coupling or phonons, as the bare bands' conductivity masses, averaged over each edge's carriers at 300 K", "program": "The DFT code and BoltzTraP2 26.3.1"}, "notes": ["A carrier's mass is the harmonic mean over directions.", "The distance to the next band is the least at one k-point, among the states within 0.1 eV of the edge.", "Coordinates of k are in the reciprocal axes of the conventional cell.", "The remaining notes are on the crystal's structure and ground state.", "In a wide-gap oxide of Ti, V, Nb, Ta, Mo or W, the gap in r²SCAN is typically 0 to 15% below the measured edge of absorption, by our tests."], "caution": "Some of these results are doubtful; see the notes after them.", "values": {"electron_mass_mₑ": 4.3, "electron_masses_by_direction_mₑ": {"at 15° from c": 2.5, "along b": 6.2, "at 15° from the normal to the bc plane": 7.7}, "electron_density_of_states_mass_mₑ": 4.4, "effective_density_of_conduction_states_at_300_K_per_cm3": 2.3e+20, "conduction_bottom_at": "zone-boundary point k = (0, 0, 0.5)", "distance_to_the_next_conduction_band_eV": 0.12, "hole_mass_mₑ": 3.3, "hole_masses_by_direction_mₑ": {"at 29° from the normal to the bc plane": 1.7, "along b": 4.7, "at 29° from c": 8.0}, "hole_density_of_states_mass_mₑ": 7.7, "effective_density_of_valence_states_at_300_K_per_cm3": 5.3e+20, "valence_top_at": "near k = (0, 0.24, 0)", "distance_to_the_next_valence_band_eV": 0.4}, "structure": {"cell": {"a": 10.475, "b": 6.077, "c": 5.173, "beta": 111.57}, "sites": [["Mg", "2a", 0, 0, 0], ["Mg", "4h", 0, 0.2569, 0.5], ["Nb", "4i", 0.3113, 0, 0.8488], ["O", "4i", 0.1157, 0, 0.7447], ["O", "4i", 0.3834, 0, 0.2315], ["O", "8j", 0.1182, 0.2521, 0.2545]], "relaxed_in": "r²SCAN", "starting_structure": "a calculated one from the Alexandria database"}, "ground_state": {"method": "r²SCAN", "program": "dft", "energy_above_hull_meV_per_atom": 47, "magnetic_order": "none"}, "notes_on_the_results": {"on_the_method": {"known_error": "We have no test on bands as narrow as its electrons' and holes', whose masses depend strongly on the functional, and whose real carriers often hop as small polarons."}}, "run_times": {"this_property": ["r²SCAN single point with band energies, 5 runs (13 atoms, 64 k-points): from 5 s (bands at 112 k-points) to 11 s (bands at 320 k-points) on 16 vCPUs (AMD EPYC), summing to 37 s.", "r²SCAN single point with band energies (13 atoms, 64 k-points, bands at 1 k-point): 5 s on 4 vCPUs (AMD EPYC).", "BoltzTraP2, band interpolation and Boltzmann transport (13 atoms, 6 bands, 637 irreducible k-points): 18 s on 4 vCPUs (AMD EPYC).", "Together these used 11 vCPU-minutes."]}}